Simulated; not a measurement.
{"material": "Hf0.5Zr0.5O2 with Sn on 12.5% of the cation sites, stress-free", "series": ["Hf0.5Zr0.5O2 with 4 X on cation sites, in a cell of 32 formula units, stress-free: the element X changes", "Hf0.5Zr0.5O2 with n Sn on cation sites, in a cell of 32 formula units, stress-free: the number n changes", "Fluorite oxides with 4 Sn on cation sites, in a cell of 32 formula units, stress-free: the host changes"], "method": "Plane-wave PAW DFT in our DFT code, with static nuclei, in a neutral periodic cell of 32 formula units, Hf14Zr14Sn4O64. Structures were searched with the learned potential PET-MAD, which also proposed the steps, and relaxed on r²SCAN+rVV10's forces at the k-point (¼, ¼, ¼). Values in r²SCAN, PBEsol and LDA are each relaxed again in that functional, on its own lattice, and HSE06's are single points on the r²SCAN+rVV10 structures. Energies, gaps and charges are taken on four k-points that include Γ, after a search for lower electronic states, which also tries spin in the main method, and in the others if the gap is narrow. A gap is between the last filled and the first empty level there, a defect's included. The smooth cutoff is centred at 570 eV, or 510 eV in HSE06. The cell's edges are free and its angles held. The polar phase's long axis is a, its polar and spacer layers alternate along b, and its polar axis is c. Space groups are those of the pure oxides. The starting state was tested for a plateau by relaxing its atoms further, towards 0.001 eV/Å, and then its cell if they moved, and any fall of over 0.5 meV per formula unit was kept. The reversed states and any minimum on a route weren't tested so. The cations are in one fixed quasi-random arrangement. Coordinations are Hoppe's effective ones, with their weighted bond lengths. The dopants' and vacancies' sites aren't searched again in the reversed state, so it can differ in energy. Uniform reversal is a climbing elastic band on which the rows of anions along c are held in step, as is the ions' net shift along a and b. The atoms are otherwise free. A barrier is its top over the starting state. That top wasn't tested for a second unstable direction, so a lower way may lie beside it. The polarisation is half the charge that a reversal moves along c, by Berry phases. Those phases, and the images' and the reversed state's energies, are at (¼, ¼, ¼). The steepest slope is the field along c at which the band's own path would run downhill throughout. Nothing is relaxed in a field, so it only estimates the intrinsic coercive field. Real films switch by nuclei and moving walls, at lower fields. The free path holds no atoms, and its barrier depends on the cell's size. It was searched with PET-MAD, on which its way between the saddles rests. The other methods have only the saddle that is highest in the main one.", "known_errors": ["The checks against measurements give mean differences, for r²SCAN+rVV10 unless another method is named. Our marks were set beforehand. A value's is in brackets, and changes between compositions or stresses have to be within 50% of their size, with 80% going the right way.", "The polarisation by the tetragonal route, against spontaneous ones inferred from Y-doped HfO2 films: 12% off on 3 values (mark 20%). This met our marks.", "That polarisation, against √3 times the remanent one of (111) HfO2 films with Ce, Y or Zr: 2.1 times as large on 5 values (mark 20%); the changes are 46% off; 2 of 2 go the right way. This missed our marks. A remanent value counts only the part of a film that is polar and switches.", "The steepest slope of a uniform reversal's energy against its polarisation, on the route where it's least, against the coercive fields along c of (111) HfO2 films with Ce, Y or Zr: 7.7 times as large on 5 values (mark 50%). This missed our marks. Films switch by nuclei and moving walls.", "Barriers have no measured values. Other dopants weren't checked, nor the effects of vacancies or strain.", "VASP's r²SCAN+rVV10 differs by 4% on 22 barriers (of 74 meV per formula unit on average).", "In undoped crystals, on 24 barriers (of 106 meV per formula unit on average), the differences from the RPA are 5% for r²SCAN+rVV10, 7% for r²SCAN, 5% for PBEsol, 9% for LDA and 12% for HSE06.", "The free path is searched twice, the second time harder, and the lower sound one is kept. ", "Our DFT code warns that the Berry phases' mesh is coarse, but 2×2×4 k-points changed 15 polarisations by 0.3% at most.", "Another quasi-random arrangement of the dopants changed 48 uniform barriers by 11% on average, and 37 meV per formula unit at most."], "doubts": ["Some of these results are doubtful; see the notes after them."], "starting_state": {"r²SCAN+rVV10": {"a_b_c_A": [5.263, 5.032, 5.068], "volume_per_cation_site_A3": 33.55, "by_element": {"Sn": {"coordination": 6.4, "bond_A": 2.109, "bader_charge_e": 2.6}, "Hf": {"coordination": 6.7, "bond_A": 2.131, "bader_charge_e": 2.73}, "Zr": {"coordination": 6.7, "bond_A": 2.145, "bader_charge_e": 2.69}, "O": {"coordination": 3.4, "bond_A": 2.133, "bader_charge_e": -1.35}}, "mean_anion_shifts_from_fluorite_A": {"tetragonal_along_a": 0.363, "polar_along_c": 0.27, "antipolar_along_c": 0.284}}, "gap_eV": {"r²SCAN+rVV10": 4.29, "HSE06": 5.4}}, "uniform_reversal": {"by the tetragonal structure": {"motion": "The threefold oxygens go back through their fluorite sites, and the same layers end polar.", "barrier_meV_per_formula_unit": {"r²SCAN+rVV10": 57.1, "r²SCAN": 56.8, "PBEsol": 52.1, "LDA": 51.4, "HSE06": 55.0}, "polarisation_uC_per_cm2": {"r²SCAN+rVV10": 50.2, "r²SCAN": 46.4, "PBEsol": 50.5, "LDA": 53.6}, "steepest_slope_as_a_field_there_and_back_MV_per_cm": {"r²SCAN+rVV10": [12.4, 11.9], "r²SCAN": [11.5, 11.0], "PBEsol": [12.5, 11.9], "LDA": [12.5, 12.0]}, "reversed_state's_energy_meV_per_formula_unit": {"r²SCAN+rVV10": 1.1, "r²SCAN": 1.9, "PBEsol": 0.5, "LDA": 0.3}, "r²SCAN+rVV10": {"tetragonal_minimum": "none, so the band may pass by other structures", "anions'_mean_travel_against_the_cations_A": 0.544, "effective_charge_of_an_anion_over_that_travel_e": -1.93, "images": {"charge_switched_uC_per_cm2": [0.0, 7.6, 15.0, 22.6, 31.4, 43.1, 48.7, 56.5, 68.5, 77.5, 85.2, 92.7, 100.4], "energy_meV_per_formula_unit": [0.0, 6.8, 23.6, 42.3, 54.4, 56.3, 57.1, 55.6, 53.8, 41.9, 23.6, 7.6, 1.1], "largest_force_left_eV_per_A": 0.04}}, "top": {"r²SCAN+rVV10": {"a_b_c_A": [5.224, 5.066, 5.06], "volume_per_cation_site_A3": 33.48, "by_element": {"Sn": {"coordination": 5.4, "bond_A": 2.077, "bader_charge_e": 2.58}, "Hf": {"coordination": 6.4, "bond_A": 2.132, "bader_charge_e": 2.74}, "Zr": {"coordination": 6.5, "bond_A": 2.146, "bader_charge_e": 2.7}, "O": {"coordination": 3.2, "bond_A": 2.132, "bader_charge_e": -1.35}}, "mean_anion_shifts_from_fluorite_A": {"tetragonal_along_a": 0.293, "polar_along_c": 0.005, "antipolar_along_c": 0.002}}, "gap_eV": {"r²SCAN+rVV10": 4.27, "HSE06": 5.33}}}, "with the layers changing roles": {"motion": "The spacer layers turn polar as the polar ones turn into spacers. Halfway is the Pbcn structure, or the tetragonal one where the antipolar shift vanishes.", "barrier_meV_per_formula_unit": {"r²SCAN+rVV10": 52.1, "r²SCAN": 27.3, "PBEsol": 54.8, "HSE06": 14.2}, "HSE06_along_the_band": {"about": "The r²SCAN+rVV10 top is image 4, where the start is 0. HSE06 was run on each inner image whose r²SCAN+rVV10 energy over the start is positive and exceeds 80% of HSE06's at that top, and its highest counts as its top. Its own path wasn't relaxed.", "energy_by_image_meV_per_formula_unit": {"1": -0.6, "2": 9.7, "3": 14.2, "4": 8.0, "5": -13.7, "6": -28.4, "7": -14.6, "8": 6.9, "9": 12.8, "10": 8.8, "11": -1.0}}, "polarisation_uC_per_cm2": {"r²SCAN+rVV10": 49.5, "r²SCAN": 44.9, "PBEsol": 50.0, "LDA": 53.4}, "steepest_slope_as_a_field_there_and_back_MV_per_cm": {"r²SCAN+rVV10": [10.3, 10.2], "r²SCAN": [10.9, 12.1], "PBEsol": [10.6, 10.5], "LDA": [15.5, 15.3]}, "reversed_state's_energy_meV_per_formula_unit": {"r²SCAN+rVV10": 0.9, "r²SCAN": 0.1, "PBEsol": 1.0, "LDA": 1.4}, "antipolar_shift_near_halfway_A": {"r²SCAN+rVV10": 0.38, "r²SCAN": 0.39, "PBEsol": 0.38, "LDA": 0.37}, "r²SCAN+rVV10": {"anions'_mean_travel_against_the_cations_A": 0.536, "effective_charge_of_an_anion_over_that_travel_e": -1.93, "images": {"charge_switched_uC_per_cm2": [0.0, 20.4, 29.8, 36.8, 45.0, 49.5, 54.3, 62.5, 69.2, 78.2, 88.9, 98.9], "energy_meV_per_formula_unit": [0.0, 9.2, 30.9, 47.8, 52.2, 45.1, 39.7, 44.7, 51.8, 47.6, 31.5, 10.0, 0.9], "largest_force_left_eV_per_A": 0.05}}, "top": {"r²SCAN+rVV10": {"a_b_c_A": [5.525, 5.005, 5.137], "volume_per_cation_site_A3": 35.51, "by_element": {"Sn": {"coordination": 5.9, "bond_A": 2.066, "bader_charge_e": 2.61}, "Hf": {"coordination": 5.8, "bond_A": 2.083, "bader_charge_e": 2.74}, "Zr": {"coordination": 5.8, "bond_A": 2.101, "bader_charge_e": 2.7}, "O": {"coordination": 2.9, "bond_A": 2.088, "bader_charge_e": -1.35}}, "mean_anion_shifts_from_fluorite_A": {"tetragonal_along_a": 0.486, "polar_along_c": 0.079, "antipolar_along_c": 0.312}}, "gap_eV": {"r²SCAN+rVV10": 4.72, "HSE06": 5.82}}}, "across the cation planes": {"motion": "The threefold oxygens go on through a plane of cations, by the Pbcm structure. That moves charge the opposite way to the other two routes.", "barrier_meV_per_formula_unit": {"r²SCAN+rVV10": 147.0, "r²SCAN": 162.4, "PBEsol": 150.0, "LDA": 144.6, "HSE06": 179.8}, "polarisation_uC_per_cm2": {"r²SCAN+rVV10": 71.0, "r²SCAN": 74.3, "PBEsol": 70.8, "LDA": 69.7}, "steepest_slope_as_a_field_there_and_back_MV_per_cm": {"r²SCAN+rVV10": [14.7, 14.7], "r²SCAN": [15.4, 15.5], "PBEsol": [15.0, 15.1], "LDA": [15.4, 15.5]}, "reversed_state's_energy_meV_per_formula_unit": {"r²SCAN+rVV10": 0.9, "r²SCAN": 1.1, "PBEsol": 0.7, "LDA": 0.7}, "r²SCAN+rVV10": {"anions'_mean_travel_against_the_cations_A": 0.725, "effective_charge_of_an_anion_over_that_travel_e": -2.05, "images": {"charge_switched_uC_per_cm2": [0.0, 8.4, 18.5, 32.7, 50.7, 71.4, 91.7, 109.5, 123.6, 133.6, 142.1], "energy_meV_per_formula_unit": [0.0, 8.4, 34.1, 77.6, 124.5, 146.9, 124.9, 78.2, 35.1, 9.4, 0.9], "largest_force_left_eV_per_A": 0.03}}, "top": {"r²SCAN+rVV10": {"a_b_c_A": [5.269, 4.99, 4.967], "volume_per_cation_site_A3": 32.65, "by_element": {"Sn": {"coordination": 5.9, "bond_A": 2.079, "bader_charge_e": 2.58}, "Hf": {"coordination": 6.3, "bond_A": 2.121, "bader_charge_e": 2.72}, "Zr": {"coordination": 6.2, "bond_A": 2.13, "bader_charge_e": 2.68}, "O": {"coordination": 3.1, "bond_A": 2.105, "bader_charge_e": -1.34}}, "mean_anion_shifts_from_fluorite_A": {"tetragonal_along_a": 0.369, "polar_along_c": 0.622, "antipolar_along_c": 0.622}}, "gap_eV": {"r²SCAN+rVV10": 4.33, "HSE06": 5.33}}}}, "easiest_uniform_route": {"r²SCAN+rVV10": "with the layers changing roles", "r²SCAN": "with the layers changing roles", "PBEsol": "by the tetragonal structure", "LDA": "by the tetragonal structure", "HSE06": "with the layers changing roles"}, "lowest_free_path_found": {"search": "PET-MAD relaxed 14 paths, towards 3 reversed states. The one that was kept, by its r²SCAN+rVV10 top, began as the route with the layers changing roles, taken as a moving front. It has 2 high summits in PET-MAD, of which r²SCAN+rVV10 refined 1.", "barrier_meV_per_formula_unit": {"r²SCAN+rVV10": 47.0, "r²SCAN": 23.3, "PBEsol": 50.8, "HSE06": 3.4}, "r²SCAN+rVV10": {"barrier_eV_per_cell": 1.5, "barrier_over_the_lowest_uniform_one": 0.9, "rows_of_oxygen_at_the_top": {"under a fifth of the way": 0, "on their way": 14, "over four fifths of the way": 2}}, "top": {"r²SCAN+rVV10": {"a_b_c_A": [5.528, 4.996, 5.145], "volume_per_cation_site_A3": 35.53, "by_element": {"Sn": {"coordination": 5.9, "bond_A": 2.06, "bader_charge_e": 2.61}, "Hf": {"coordination": 5.7, "bond_A": 2.08, "bader_charge_e": 2.73}, "Zr": {"coordination": 5.8, "bond_A": 2.106, "bader_charge_e": 2.7}, "O": {"coordination": 2.9, "bond_A": 2.088, "bader_charge_e": -1.35}}, "mean_anion_shifts_from_fluorite_A": {"tetragonal_along_a": 0.488, "polar_along_c": -0.065, "antipolar_along_c": 0.31}}, "gap_eV": {"r²SCAN+rVV10": 4.73, "HSE06": 5.84}}}, "changes": {"from": "Hf0.5Zr0.5O2, stress-free", "the barrier to uniform reversal by the tetragonal structure, in meV per formula unit": {"r²SCAN+rVV10": -5.1, "r²SCAN": -4.3, "PBEsol": -7.1, "HSE06": -4.4, "methods_agree_on_the_sign": "yes"}, "the barrier to uniform reversal with the layers changing roles, in meV per formula unit": {"HSE06": -40.1, "methods_agree_on_the_sign": "yes"}, "the barrier to uniform reversal across the cation planes, in meV per formula unit": {"r²SCAN+rVV10": -1.2, "r²SCAN": 0.6, "PBEsol": -2.4, "LDA": -3.7, "HSE06": -1.7, "methods_agree_on_the_sign": "too close to tell"}, "the barrier on the lowest free path found, in meV per formula unit": {"methods_agree_on_the_sign": "yes", "note": "The two paths lead to different reversed states, by different routes, which the methods can rank differently."}, "the polarisation that reverses by the tetragonal structure, in μC/cm²": {"r²SCAN+rVV10": -3.6, "r²SCAN": -5.6, "PBEsol": -4.0, "LDA": -3.1, "methods_agree_on_the_sign": "yes"}, "the polarisation that reverses across the cation planes, in μC/cm²": {"r²SCAN+rVV10": 3.7, "r²SCAN": 5.8, "PBEsol": 3.8, "LDA": 3.0, "methods_agree_on_the_sign": "yes"}}, "r²SCAN+rVV10_structure_at_the_top_with_the_layers_changing_roles": {"cell_A": [[11.05, 0.0, 0.0], [0.0, 10.009, 0.0], [0.0, 0.0, 10.273]], "fractional_positions": {"Sn": "0.0317 0.0002 0.0156; 0.2138 0.5010 0.2670; 0.5343 0.4985 0.5174; 0.4711 0.7463 0.7615", "Hf": "0.0250 0.0054 0.5113; 0.9737 0.2449 0.7632; 0.0198 0.4993 0.5168; 0.9721 0.7487 0.2652; 0.2767 0.2482 0.5126; 0.2737 0.7443 0.5081; 0.4781 0.2548 0.2648; 0.4729 0.2476 0.7658; 0.5259 0.5080 0.0086; 0.4751 0.7443 0.2615; 0.7209 0.0003 0.7665; 0.7723 0.2466 0.0113; 0.7736 0.2429 0.5121; 0.7756 0.7493 0.0119", "Zr": "0.9775 0.2439 0.2598; 0.0213 0.5074 0.0067; 0.9806 0.7526 0.7614; 0.2306 0.0030 0.2638; 0.2308 0.0053 0.7597; 0.2716 0.2556 0.0172; 0.2288 0.5033 0.7589; 0.2720 0.7447 0.0111; 0.5182 0.0025 0.0167; 0.5226 0.0029 0.5098; 0.7272 0.0048 0.2588; 0.7278 0.5027 0.2605; 0.7333 0.5029 0.7639; 0.7713 0.7521 0.5149", "O": "0.1584 0.1254 0.1174; 0.0914 0.1256 0.3665; 0.1618 0.1275 0.6155; 0.0821 0.1205 0.8646; 0.0735 0.3921 0.1719; 0.1744 0.3923 0.4301; 0.0720 0.3938 0.6782; 0.1744 0.3960 0.9224; 0.1649 0.6200 0.1156; 0.0815 0.6200 0.3655; 0.1604 0.6244 0.6134; 0.0964 0.6333 0.8689; 0.0746 0.8900 0.1769; 0.1762 0.8926 0.4249; 0.0767 0.8961 0.6724; 0.1769 0.8963 0.9251; 0.4101 0.1340 0.1179; 0.3428 0.1280 0.3666; 0.4089 0.1215 0.6194; 0.3332 0.1332 0.8676; 0.3230 0.3637 0.1826; 0.4278 0.3597 0.4310; 0.3235 0.3541 0.6764; 0.4254 0.3611 0.9267; 0.4177 0.6335 0.1081; 0.3288 0.6302 0.3543; 0.4143 0.6219 0.6108; 0.3444 0.6242 0.8639; 0.3267 0.8610 0.1702; 0.4233 0.8552 0.4246; 0.3236 0.8508 0.6750; 0.4244 0.8608 0.9198; 0.6585 0.1284 0.1162; 0.5903 0.1290 0.3672; 0.6618 0.1200 0.6160; 0.5828 0.1221 0.8661; 0.5735 0.3967 0.1720; 0.6758 0.3901 0.4242; 0.5747 0.3896 0.6799; 0.6765 0.3960 0.9259; 0.6630 0.6272 0.1160; 0.5825 0.6202 0.3663; 0.6675 0.6159 0.6125; 0.5931 0.6320 0.8623; 0.5722 0.8946 0.1788; 0.6746 0.8949 0.4228; 0.5759 0.8848 0.6729; 0.6758 0.8960 0.9315; 0.9088 0.1187 0.1124; 0.8413 0.1230 0.3677; 0.9133 0.1270 0.6139; 0.8294 0.1333 0.8589; 0.8237 0.3527 0.1754; 0.9243 0.3568 0.4233; 0.8256 0.3571 0.6714; 0.9242 0.3567 0.9256; 0.9116 0.6260 0.1172; 0.8334 0.6312 0.3648; 0.9125 0.6282 0.6164; 0.8471 0.6251 0.8693; 0.8226 0.8543 0.1764; 0.9260 0.8592 0.4271; 0.8251 0.8594 0.6788; 0.9261 0.8621 0.9272"}}, "notes_on_the_results": {"doubts": ["On the free path HSE06 has only a point at the r²SCAN+rVV10 top, and is much lower there. Its own top may lie elsewhere on that path and be higher.", "The free path's top lies at 0.90 eV a cell in PET-MAD and 1.51 in r²SCAN+rVV10, where an atom has moved 0.11 Å from the path. So the search is a poor guide here, and it wasn't tested that this saddle still joins the two states."]}, "run_times": ["tighter r²SCAN+rVV10 relaxations of the phases in our DFT code, 15 runs (96 atoms): 44 to 405 s each on 8 vCPUs (AMD EPYC, Intel Xeon).", "one route's r²SCAN+rVV10 relaxations and elastic bands in our DFT code, with starts and steps from PET-MAD, 3 runs (96 atoms): 690 to 1,292 s each on 8 vCPUs (AMD EPYC).", "a search for paths with PET-MAD, and its r²SCAN+rVV10 saddles in our DFT code, 2 runs (96 atoms): 836 to 2,577 s each on 16 vCPUs (AMD EPYC, Intel Xeon).", "r²SCAN+rVV10 single points in our DFT code, with a search for lower electronic states and Bader charges (96 atoms): 2,367 s on 16 vCPUs (Intel Xeon).", "the phases, bands and saddle relaxed again in r²SCAN, in our DFT code, with steps from PET-MAD (96 atoms): 3,303 s on 8 vCPUs (Intel Xeon).", "tighter r²SCAN relaxations of the phases in our DFT code (96 atoms): 250 s on 8 vCPUs (AMD EPYC).", "r²SCAN single points in our DFT code, with a search for lower electronic states (96 atoms): 1,027 s on 16 vCPUs (AMD EPYC 9755).", "the phases, bands and saddle relaxed again in PBEsol, in our DFT code, with steps from PET-MAD (96 atoms): 3,131 s on 8 vCPUs (Intel Xeon).", "tighter PBEsol relaxations of the phases in our DFT code (96 atoms): 265 s on 8 vCPUs (Intel Xeon).", "PBEsol single points in our DFT code, with a search for lower electronic states (96 atoms): 121 s on 16 vCPUs (AMD EPYC).", "the phases, bands and saddle relaxed again in LDA, in our DFT code, with steps from PET-MAD (96 atoms): 1,920 s on 8 vCPUs (Intel Xeon).", "tighter LDA relaxations of the phases in our DFT code (96 atoms): 164 s on 8 vCPUs (AMD EPYC).", "LDA single points in our DFT code, with a search for lower electronic states (96 atoms): 84 s on 16 vCPUs (AMD EPYC).", "HSE06 single points in our DFT code, with a search for lower electronic states (96 atoms): 2,280 s on 16 vCPUs (AMD EPYC).", "r²SCAN+rVV10 single points in our DFT code, with a search for lower electronic states and Berry phases (96 atoms): 1,601 s on 16 vCPUs (Intel Xeon 6975P-C).", "r²SCAN single points in our DFT code, with a search for lower electronic states and Berry phases (96 atoms): 1,129 s on 16 vCPUs (AMD EPYC).", "PBEsol single points in our DFT code, with a search for lower electronic states and Berry phases (96 atoms): 367 s on 16 vCPUs (Intel Xeon).", "LDA single points in our DFT code, with a search for lower electronic states and Berry phases (96 atoms): 259 s on 16 vCPUs (AMD EPYC).", "r²SCAN+rVV10 single points in our DFT code, with a search for lower electronic states, 2 runs (96 atoms): 178 to 197 s each on 16 vCPUs (Intel Xeon 6975P-C).", "HSE06 single points in our DFT code, with a search for lower electronic states (96 atoms): 101 s on one H100."]}